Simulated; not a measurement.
{"formula": "Sr4Sn4O11", "space_group": "P1", "property": "relaxed structure and formation energy", "method": {"name": "r²SCAN", "program": "dft", "known_error": "On oxides and halides in our tests, it missed measured formation enthalpies by 0.07 eV per atom and volumes by 1% on average. Its competing phases and elements may have used any of our builds. Put on one zero, their energies agreed within 0.13 meV per atom in nine of ten, but about one magnetic run in fifty ended in another state."}, "notes": ["The values with spin–orbit coupling rest on a further run, with no atom moved. All the others leave it out.", "The hull is built from a list of measured and predicted phases of these elements, in the same method. Most of those were relaxed by a learned potential and then loosely by DFT, which in a few left the potential's cell as it was.", "A label such as Sr1 counts that element's sites, in the structure's order.", "The formation energy is relative to fcc Sr (ferromagnetic in r²SCAN, unlike the real metal; the moments lower that metal by about 8 meV per Sr atom), grey Sn and O₂ molecules.", "Our list of phases has no other structure of this formula, so none was compared.", "The gap of an oxide of Zn, Cd, In or tetravalent Sn in r²SCAN is often half the real one."], "structure": {"cell": {"a": 5.747, "b": 5.7, "c": 8.214, "alpha": 89.32, "beta": 90.28, "gamma": 88.17}, "sites": [["Sr", "1a", 0, 0, 0], ["Sr", "1a", 0.005, 0.0402, 0.4917], ["Sr", "1a", 0.5056, 0.5621, 0.4919], ["Sr", "1a", 0.5125, 0.5194, 0.0011], ["Sn", "1a", 0.0113, 0.5227, 0.246], ["Sn", "1a", -0.0056, 0.5351, 0.747], ["Sn", "1a", 0.491, 0.0545, 0.7406], ["Sn", "1a", 0.5094, 0.0286, 0.2449], ["O", "1a", 0.0768, 0.531, -0.0051], ["O", "1a", 0.2262, 0.8054, 0.2761], ["O", "1a", 0.2371, 0.7741, 0.7084], ["O", "1a", 0.2952, 0.3114, 0.2906], ["O", "1a", 0.4427, 0.0465, 0.0028], ["O", "1a", 0.5812, -0.0035, 0.4863], ["O", "1a", 0.7291, 0.7407, 0.2074], ["O", "1a", 0.7179, 0.758, 0.7822], ["O", "1a", 0.8205, 0.2385, 0.7722], ["O", "1a", 0.7966, 0.2431, 0.2139], ["O", "1a", 0.9478, 0.5096, 0.4964]], "relaxed_in": "r²SCAN", "before_relaxation": {"source": "a calculated one from the Open Quantum Materials Database", "space_group": "P1", "cell": {"a": 5.715, "b": 5.724, "c": 8.211, "alpha": 89.7, "beta": 89.94, "gamma": 88.01}, "sites": [["Sr", "1a", 0, 0, 0], ["Sr", "1a", 0.0067, 0.0578, 0.4976], ["Sr", "1a", 0.5122, 0.5797, 0.5031], ["Sr", "1a", 0.5292, 0.5187, 0.0055], ["Sn", "1a", 0.017, 0.536, 0.2521], ["Sn", "1a", 0.0213, 0.5295, 0.7516], ["Sn", "1a", 0.4974, 0.057, 0.7504], ["Sn", "1a", 0.5105, 0.0427, 0.2513], ["O", "1a", 0.0896, 0.5509, 0.004], ["O", "1a", 0.225, 0.8266, 0.2876], ["O", "1a", 0.2301, 0.816, 0.7132], ["O", "1a", 0.3069, 0.332, 0.3015], ["O", "1a", 0.4363, 0.0622, 0.006], ["O", "1a", 0.5804, 0.0222, 0.4982], ["O", "1a", 0.7256, 0.751, 0.2152], ["O", "1a", 0.727, 0.7585, 0.7867], ["O", "1a", 0.7988, 0.2561, 0.7873], ["O", "1a", 0.8041, 0.2507, 0.2135], ["O", "1a", 0.9441, 0.5203, 0.5001]]}}, "values": {"formation_energy_eV_per_atom": -2.37, "energy_above_hull_meV_per_atom": 76, "cohesive_energy_eV_per_atom": 5.08, "band_gap_eV": 1.47, "gap_is_direct": false, "least_direct_gap_eV": 1.64, "density_g_per_cm3": 6.18, "volume_Å3_per_atom": 14.15, "magnetic_order": "none", "formation_energy_with_spin_orbit_eV_per_atom": -2.365, "band_gap_with_spin_orbit_eV": 1.47, "least_direct_gap_with_spin_orbit_eV": 1.64, "dimensions_of_bonding": 3, "is_polar": true, "nearest_neighbours_Å": {"Sn–O": 2.0, "Sr–O": 2.46}, "neighbours": {"Sr1": "9 O at 2.50 to 3.07 Å [1 more O at 3.21 Å]", "Sr2": "8 O at 2.46 to 3.05 Å [3 more O at 3.31 to 3.34 Å]", "Sr3": "9 O at 2.53 to 3.24 Å [2 more O at 3.35 to 3.41 Å]", "Sr4": "11 O at 2.48 to 3.25 Å", "Sn1 and Sn4": "6 O at 2.02 to 2.11 Å [SnO₆ octahedron]", "Sn2": "5 O at 2.00 to 2.09 Å [SnO₅ square pyramid]", "Sn3": "5 O at 2.12 to 2.22 Å", "O1": "2 Sn at 2.09 and 2.10 Å (157° apart) and 3 Sr (1 at 2.50, 1 at 2.70 and 1 at 3.07 Å)", "O2, O5, O7, O8, O9 and O10": "2 Sn at 2.00 to 2.21 Å (148 to 162° apart) and 3 Sr at 2.48 to 3.03 Å", "O3, O6 and O11": "2 Sn at 2.00 to 2.22 Å (151 to 164° apart) and 4 Sr (2 at 2.46 to 2.69 and 2 at 3.04 to 3.31 Å)", "O4": "2 Sn at 2.03 and 2.04 Å (153° apart) and 3 Sr (1 at 2.53, 1 at 2.83 and 1 at 2.95 Å)"}, "shortest_distances_of_other_pairs_Å": {"Sr–Sn": 3.33, "Sn–Sn": 3.89, "Sr–Sr": 3.9}, "lowest_mixture_of_other_formulas": [{"formula": "SrSnO3", "space_group": "Pnma", "share_of_atoms": 0.789, "formation_energy_eV_per_atom": -2.482, "structure_is_from": "the Materials Project"}, {"formula": "Sr2SnO4", "space_group": "P4_2/ncm", "share_of_atoms": 0.184, "formation_energy_eV_per_atom": -2.642, "structure_is_from": "the Materials Project"}, {"formula": "Sn", "share_of_atoms": 0.026}], "energy_above_that_mixture_meV_per_atom": 76}, "notes_on_the_results": {"notes": ["DFT reaches this structure both by itself and after a learned potential has taken the relaxation's first steps. No distortion of lower symmetry was looked for, except any that an order of spins or orbitals brings, so the crystal may be unstable against one.", "Through its 8 to 11 O, each Sr shares faces with 1 to 4 Sr and 1 to 6 Sn, edges with 2 to 5 Sr and 2 to 6 Sn, and corners with 6 to 9 Sr and 0 to 1 Sn. Through its 5 to 6 O, each Sn shares faces with 2 to 5 Sr, edges with 3 to 6 Sr, and corners with 0 to 2 Sr and 5 to 6 Sn (Sn–O–Sn 148 to 164°).", "No moments survive from a start with parallel spins.", "The band gap is indirect, from the zone-boundary point k = (0.5, 0.5, 0) to the zone-boundary point k = (0.5, 0, 0). The least direct gap lies at the zone-boundary point k = (0.5, 0.5, 0). Here k is in the reciprocal axes of the conventional cell."]}, "run_times": {"relaxation_and_ground_state": ["The learned potential PET-MAD, first guess at the structure, which DFT may not use (19 atoms): 17 s on 4 vCPUs (AMD EPYC).", "r²SCAN single point, 3 runs (19 atoms): from 12 s (36 k-points, spin-polarised) to 22 s (150 k-points) on 16 vCPUs (AMD EPYC), summing to 46 s.", "r²SCAN single point (19 atoms, 24 k-points): 16 s on 4 vCPUs (AMD EPYC).", "r²SCAN relaxation, 2 runs (19 atoms, 36 k-points): 16 s (8 steps) and 22 s (10 steps) on 16 vCPUs (AMD EPYC).", "r²SCAN single point with band energies (19 atoms, 36 k-points, bands at 132 k-points): 27 s on 16 vCPUs (AMD EPYC).", "r²SCAN single point with band energies (19 atoms, 36 k-points, bands at 14 k-points): 26 s on 4 vCPUs (AMD EPYC).", "r²SCAN+SOC single point with band energies (19 atoms, 24 k-points, bands at 13 k-points): 24 s on 16 vCPUs (AMD EPYC).", "Together these used 40 vCPU-minutes."]}}